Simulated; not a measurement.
{"formula": "In6WO12", "space_group": "R-3", "property": "point defect", "of": {"defect": "Sn on In's site"}, "method": {"name": "HSE06 supercell at one k-point, with the atoms relaxed from where r²SCAN left them after a search in PBEsol, and corrected for its size, with r²SCAN's changes of energy in a larger supercell of 152 atoms", "program": "VASP 6.6.1, with our DFT code for the band gap and the permittivities, and pydefect 0.10.1 for the correction", "known_error": "Twenty donors' levels were 0.13 eV from measured ones on average, but the eight deeper than 0.1 eV were 0.3 off and the worst 1.2; those tests had no larger supercell and no relaxation in the hybrid."}, "notes": ["Charges from +1 to −1 were calculated, in a supercell of 76 atoms whose images lie 9.5 Å apart. There, at one mean-value k-point, away from Γ, VASP relaxed 19 defect structures with PBEsol, and then, with r²SCAN, the best at each charge that the defect held. A relaxation stops, often at its first step in the second functional, once it is predicted to gain under 4 meV more in the first or 8 meV in the second, and that gain is counted. One that runs out of steps may have up to 50 meV left. The size correction (after Kumagai and Oba) uses a static permittivity of 18 to 45 by axis.", "Only the nearest neighbours are listed, so longer bonds may be left out.", "In such a compound of W, HSE06's gap may be too wide as well as too narrow, and the levels' depths err with it.", "The remaining notes are on the crystal's structure and ground state.", "The gap in r²SCAN is typically 20 to 30% too narrow, by our tests."], "structure": {"cell": {"a": 9.517, "c": 8.951}, "sites": [["In", "18f", 0.0331, 0.2492, 0.6442], ["W", "3a", 0, 0, 0], ["O", "18f", 0.0167, 0.1766, 0.8813], ["O", "18f", 0.0193, 0.2186, 0.3945]], "relaxed_in": "r²SCAN", "starting_structure": "a measured one from the Crystallography Open Database"}, "values": {"host_band_gap_eV": 3.76, "stable_charges": [1, 0], "further_charges_may_be_stable": true, "transition_levels": [{"charges": "+1/0", "above_valence_band_eV": 3.64, "below_conduction_band_eV": 0.12}]}, "ground_state": {"method": "r²SCAN", "program": "our DFT code", "energy_above_hull_meV_per_atom": 7, "magnetic_order": "none"}, "notes_on_the_results": {"notes": ["VASP then relaxed the perfect cell and four of the defect's structures in HSE06, on the same lattice. The perfect cell's atoms moved by up to 0.02 Å, which gained 0.05 eV, and the defect's structures were given the same moves beforehand. The valence-band top is the perfect cell's highest level, moved by r²SCAN's step from its k-point to the true top. The gap of 3.76 eV is HSE06's by our DFT code on r²SCAN's structure, plus the 0.06 eV by which relaxing widened it at the cell's k-point. These values leave out spin–orbit coupling, which hardly changes the ground state's gap.", "With r²SCAN, VASP also relaxed the states that are stable or nearly so in a larger supercell, of 152 atoms whose images lie 12.5 Å apart, and corrected them likewise. That changed their energies by +0.01 eV at +1 and −0.03 eV at 0. HSE06 wasn't run in that cell, and its energies at those charges are given the same changes.", "As the Fermi level rises through the gap, the defect's charge goes from +1 to 0. (+1/0) lies 3.64 eV above the valence-band top and 0.12 eV below the conduction-band bottom. No negative state was found to be stable in the gap (but no starting structure put a second electron into the first one's distortion).", "Counting from the valence-band top, the study from r²SCAN's energies, in HSE06's gap of 3.70 eV on r²SCAN's structure, has (+1/0) at 3.47 eV. That study's energy at a charge of 0 isn't plain r²SCAN's, whose self-interaction tends to spread a carrier. The trapped electron's energy is taken from its orbital, as calculated in the same structure without that carrier.", "At a charge of +1, it has 6 O at 2.00 to 2.16 Å, where In had 6 O at 2.07 to 2.30 Å. At a charge of 0, with one unpaired electron and 79% of the atoms' spin on one W, it has 6 O at 2.02 to 2.25 Å, where In had 6 O at 2.07 to 2.30 Å.", "The defect's own relaxation in HSE06 gained 0.01 eV at +1, 0.01 eV at 0 and 0.17 eV at −1."]}, "run_times": {"this_property": ["Our DFT code, r²SCAN single point (19 atoms, 54 k-points): 5 s on 4 vCPUs (Intel Xeon 6975P-C).", "Our DFT code, HSE06 single point with band energies (19 atoms, 54 k-points, bands at 2 k-points): 58 s on 16 vCPUs (AMD EPYC).", "Our DFT code, r²SCAN single point with band energies (19 atoms, 100 k-points, bands at 4 k-points): 14 s on 4 vCPUs (Intel Xeon Platinum 8488C).", "Our DFT code, r²SCAN DFPT Γ-point phonons, permittivity and Born charges with their ground state (19 atoms, 81 k-points, further k-points of its own for the field's response): 52 s on 16 vCPUs (AMD EPYC).", "pydefect, finite-size charge corrections, 30 runs: 2 to 4 s each on 4 vCPUs, summing to 78 s.", "Its runs, timed or not, include those on the perfect crystal, and the semilocal search for the defect's structures."]}}